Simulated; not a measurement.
{"series": "Rh(CO)* → Rh* + CO*, on the clean faces of conductors", "what_changes": "the face", "about": "These values are gathered from the members' own records, and the series may have further members that aren't given here. A pair of members is compared in the methods that have both. The methods disagree on it if two put it in opposite orders, each by more than any stated margin, and it's otherwise too close to tell if one is within that margin. Signs are counted likewise. A percentage is null where the mean size is within the margin. Agreement between methods doesn't show that they're right.", "quantities": [{"quantity": "the reaction's energy, in eV", "methods_and_checks": ["Plane-wave PAW DFT. rev-vdW-DF2 made the structures and vibrations, from starts that learned potentials proposed, and r²SCAN+rVV10, optB88-vdW and RPBE are single points on those structures. optB88-vdW is close kin to rev-vdW-DF2, so their agreement shows little, and RPBE has no dispersion, so it binds large fragments too weakly. A star marks what is adsorbed. Each fragment is alone in its cell on a clean face, where a film that grows is crowded and rough. Energies are electronic, with no zero-point energy unless they say so. Against 9 binding energies of H, O and small molecules on Ru, Rh and Ir, derived from measurements, the mean absolute error was 0.33 eV (29% of the mean size) in rev-vdW-DF2, 0.49 (43%) in r²SCAN+rVV10, 0.33 (29%) in optB88-vdW and 0.29 (25%) in RPBE. In rev-vdW-DF2, all of them were too strong. RPBE's error is mostly that of NH₃ and two alkanes, which it binds too weakly or not at all. In rev-vdW-DF2, 7 differences between them of over 0.2 eV (0.61 on average) were 25% off, and 100% had the right sign. So rev-vdW-DF2 missed our pass mark (0.2 eV and 25%, with differences under 50% off and 85% right in sign). Trends between faces are barely tested. No measured case had a halogen, a precursor or a large ligand, or was on Mo or a compound. In all 26 whole reactions that were checked against tabulated enthalpies (of metal halides, carbonyls and RuO₄), all four methods put the way from the gaseous precursor to the film too far uphill, by a mean 1.6 to 1.9 eV a molecule (47% to 57% of the mean size). Their spread doesn't show this error, and how it's shared among the steps is unknown."], "members": [{"member": "MnP-type RhSi(011)", "rev-vdW-DF2": 0.85, "r²SCAN+rVV10": 0.98, "optB88-vdW": 0.84, "RPBE": 0.93}, {"member": "Rh(100)", "rev-vdW-DF2": -0.11, "r²SCAN+rVV10": -0.09, "optB88-vdW": -0.16, "RPBE": -0.18}, {"member": "Rh(111)", "rev-vdW-DF2": 0.14, "r²SCAN+rVV10": 0.17, "optB88-vdW": 0.18, "RPBE": 0.25}, {"member": "Rh(211)", "rev-vdW-DF2": -0.03, "r²SCAN+rVV10": -0.03, "optB88-vdW": -0.07, "RPBE": -0.05}, {"member": "RhAl(110)", "rev-vdW-DF2": 0.17, "r²SCAN+rVV10": 0.16, "optB88-vdW": 0.18, "RPBE": 0.15}], "agreement": {"margin": 0.05, "all methods but RPBE": {"on_each_member's_sign": {"agree": 4, "disagree": 0, "too_close_to_tell": 1}, "on_each_pair's_order": {"agree": 9, "disagree": 0, "too_close_to_tell": 1}}, "all methods": {"on_each_member's_sign": {"agree": 4, "disagree": 0, "too_close_to_tell": 1}, "on_each_pair's_order": {"agree": 9, "disagree": 0, "too_close_to_tell": 1}}, "r²SCAN+rVV10 against rev-vdW-DF2": {"on_each_member's_sign": {"agree": 4, "disagree": 0, "too_close_to_tell": 1}, "on_each_pair's_order": {"agree": 9, "disagree": 0, "too_close_to_tell": 1}, "mean_difference": 0.034, "mean_absolute_difference_as_percent_of_the_mean_size": 14.6, "mean_absolute_difference_in_changes_between_members_as_percent_of_their_mean_size": 14.6}, "optB88-vdW against rev-vdW-DF2": {"on_each_member's_sign": {"agree": 4, "disagree": 0, "too_close_to_tell": 1}, "on_each_pair's_order": {"agree": 9, "disagree": 0, "too_close_to_tell": 1}, "mean_difference": -0.01, "mean_absolute_difference_as_percent_of_the_mean_size": 11.5, "mean_absolute_difference_in_changes_between_members_as_percent_of_their_mean_size": 10.8}, "RPBE against rev-vdW-DF2": {"on_each_member's_sign": {"agree": 4, "disagree": 0, "too_close_to_tell": 1}, "on_each_pair's_order": {"agree": 9, "disagree": 0, "too_close_to_tell": 1}, "mean_difference": 0.016, "mean_absolute_difference_as_percent_of_the_mean_size": 23.1, "mean_absolute_difference_in_changes_between_members_as_percent_of_their_mean_size": 21.7}}}, {"quantity": "the barrier, as the rise from the reactants to the highest of them, the top and the products, in eV", "methods_and_checks": ["Plane-wave PAW DFT. rev-vdW-DF2 made the structures and vibrations, from starts that learned potentials proposed, and r²SCAN+rVV10, optB88-vdW and RPBE are single points on those structures. optB88-vdW is close kin to rev-vdW-DF2, so their agreement shows little, and RPBE has no dispersion, so it binds large fragments too weakly. A star marks what is adsorbed. Each fragment is alone in its cell on a clean face, where a film that grows is crowded and rough. Energies are electronic, with no zero-point energy unless they say so. Against 15 barriers of small molecules on Ru, Rh, Ir and NiAl, derived from measurements (three are those of functionals that match molecular beams, one of them RPBE), the mean absolute error was 0.41 eV (46% of the mean size) in rev-vdW-DF2, 0.50 (55%) in r²SCAN+rVV10, 0.35 (39%) in optB88-vdW and 0.16 (18%) in RPBE. On average rev-vdW-DF2 put the 7 from the gas 0.56 eV (77%) too low, the 5 splittings on the surface 0.29 eV (31%) too low and the 3 recombinations 0.28 eV (22%) too high. In rev-vdW-DF2, 29 differences between them of over 0.2 eV (0.87 on average) were 58% off, and 86% had the right sign. So rev-vdW-DF2 missed our pass mark (0.2 eV and 25%, with differences under 50% off and 85% right in sign). RPBE met it. Trends between faces are barely tested. No measured case had a halogen, a precursor or a large ligand, or was on Mo or a silicide. In all 26 whole reactions that were checked against tabulated enthalpies (of metal halides, carbonyls and RuO₄), all four methods put the way from the gaseous precursor to the film too far uphill, by a mean 1.6 to 1.9 eV a molecule (47% to 57% of the mean size). Their spread doesn't show this error, and how it's shared among the steps is unknown."], "members": [{"member": "MnP-type RhSi(011)", "rev-vdW-DF2": 1.24, "r²SCAN+rVV10": 1.32, "optB88-vdW": 1.16, "RPBE": 1.08}, {"member": "Rh(100)", "rev-vdW-DF2": 0.23, "r²SCAN+rVV10": 0.24, "optB88-vdW": 0.17, "RPBE": 0.12}, {"member": "Rh(111)", "rev-vdW-DF2": 0.35, "r²SCAN+rVV10": 0.31, "optB88-vdW": 0.34, "RPBE": 0.42}, {"member": "Rh(211)", "rev-vdW-DF2": 0.23, "r²SCAN+rVV10": 0.24, "optB88-vdW": 0.19, "RPBE": 0.16}, {"member": "RhAl(110)", "rev-vdW-DF2": 0.42, "r²SCAN+rVV10": 0.38, "optB88-vdW": 0.46, "RPBE": 0.56}], "agreement": {"margin": 0.05, "all methods but RPBE": {"on_each_member's_sign": {"agree": 5, "disagree": 0}, "on_each_pair's_order": {"agree": 9, "disagree": 0, "too_close_to_tell": 1}}, "all methods": {"on_each_member's_sign": {"agree": 5, "disagree": 0}, "on_each_pair's_order": {"agree": 9, "disagree": 0, "too_close_to_tell": 1}}, "r²SCAN+rVV10 against rev-vdW-DF2": {"on_each_member's_sign": {"agree": 5, "disagree": 0}, "on_each_pair's_order": {"agree": 9, "disagree": 0, "too_close_to_tell": 1}, "mean_difference": 0.004, "mean_absolute_difference_as_percent_of_the_mean_size": 7.3, "mean_absolute_difference_in_changes_between_members_as_percent_of_their_mean_size": 13.1}, "optB88-vdW against rev-vdW-DF2": {"on_each_member's_sign": {"agree": 5, "disagree": 0}, "on_each_pair's_order": {"agree": 9, "disagree": 0, "too_close_to_tell": 1}, "mean_difference": -0.03, "mean_absolute_difference_as_percent_of_the_mean_size": 9.3, "mean_absolute_difference_in_changes_between_members_as_percent_of_their_mean_size": 13.1}, "RPBE against rev-vdW-DF2": {"on_each_member's_sign": {"agree": 5, "disagree": 0}, "on_each_pair's_order": {"agree": 9, "disagree": 0, "too_close_to_tell": 1}, "mean_difference": -0.026, "mean_absolute_difference_as_percent_of_the_mean_size": 22.3, "mean_absolute_difference_in_changes_between_members_as_percent_of_their_mean_size": 35.3}}}]}